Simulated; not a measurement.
{"material": "amorphous Hf₀.₇Al₀.₃O₁.₃₅N₀.₃₄ on Si", "family": "amorphous insulators on silicon, germanium and other cubic channels", "design": {"channel": "Si", "host": "Hf", "guest": "Al", "share": 0.3, "nitrogen": 0.2}, "what": "one periodic stack of amorphous Hf₀.₇Al₀.₃O₁.₃₅N₀.₃₄ and Si(001), with two interfaces", "formula": "Al13Hf30N17O70Si88", "method": "A stack is periodic, with two abrupt interfaces on Si(001), and has no native oxide, interlayer, hydrogen or fixed charge. The insulator has just enough extra anions to take the electrons of the faces' cut bonds. The insulator was melted and quenched between the faces by the learned potential PET-MAD, with every mass set to 25 u, under restraints that keep the channel whole, its back bonds free of anions, the anions apart and the film unpolarised. Then r²SCAN relaxed it for up to about eight steps at one k-point, with the channel's inner planes held, and lined up the two sides by the potentials at their atoms. The insulator's edges are medians over 6 cells of the glass alone, which PET-MAD quenched and r²SCAN relaxed. They are from PBE0 with 1/ε∞ of exact exchange, in one snapshot of PET-MAD's zero-point and 300 K vibrations. The channel's edges are HSE06's at r²SCAN's lattice, with the valence edge raised as spin–orbit coupling raises r²SCAN's. The code is our DFT code, but for the channel's lattice and spin–orbit shift and the glass's ε∞, which are VASP's.", "check_against_measurements": {"summary": "This method failed its check, against internal photoemission from one group on 12 channels and photoemission from seven groups on silicon. Between channels, a change in the insulator's conduction edge over the channel's valence edge was 0.68 eV off (root mean square), where 0.5 was allowed and predicting no change gives 0.70. A change of insulator was 0.69 eV off for electrons, against 0.64, and 0.87 for holes, against 0.92. Without silica, both were about twice as far off as predicting no change. Against internal photoemission, the conduction edges of insulators other than silica lay 0.5 eV too low on silicon, on average, and 0.5 eV too high on germanium. Barriers for holes were 0.7 eV too high on average, and Al₂O₃'s and HfO₂'s on silicon 0.9 to 2.3 eV too high. Nine of the alloy channels weren't compared, SiGe among them. The channel's gap, which the barrier for electrons subtracts, is unchecked, as are the density, the permittivity and the bonds.", "properties": {}}, "caveats": ["The potential feels no long-range field, and it sets where the ions near the interface end up, and so the interface's dipole. Melting eight pairs again in r²SCAN moved their mean barriers by up to 0.7 eV, and the standard errors leave that out.", "A stack has a gap if r²SCAN gives it over 0.3 eV at its one k-point. The others are averaged in, and the mean is unsound if they are the majority.", "By our own rule, a cell is partly crystallised if its cations' strongest Bragg peak is over half a perfect crystal's. Glassy ones have 0.15 to 0.4 of it, and some lie between.", "The hybrid's gaps of these glasses can miss those of real films by about 2 eV either way. Silica's is 9.9 eV against a measured 8.9 (Afanas'ev and Stesmans, 2000)."], "against_photoemission": "This very pair wasn't compared. In the check's Al₂Hf₂O₇ on Si, the insulator's conduction edge over the channel's valence edge is 0.76 eV below one group's measured value, and the barrier for holes is 1.77 eV above one group's measured value. Nitrogen moves the valence edge, and this design may miss by another amount.", "this_stack": {"electron_barrier_ev": 1.152, "hole_barrier_ev": 2.627, "r2scan_gap_at_one_k_point_ev": 1.073}, "mean_of_all_stacks": {"electron_barrier_ev": 1.181, "hole_barrier_ev": 2.602, "percent_with_a_gap": 80.0}, "partly_crystallised": false, "strongest_bragg_peak_of_the_cations": 0.184, "mean_atom_of_the_channel_faces": {"bonds_to_insulator_anions": 2.0, "bonds_to_insulator_cations": 0.125, "bonds_along_the_face": 0.0, "share_with_under_four_bonds": 0.0}, "largest_force_left_ev_angstrom": 0.107, "quench_ps": 13.8, "structure_from_learned_potential": {"lattice_angstrom": [[10.88, 0.0, 0.0], [0.0, 10.88, 0.0], [0.0, 0.0, 29.788]], "sites_fractional": [["Si", 0.967, 0.9745, 0.4602], ["Si", 0.2602, 0.2688, 0.4517], ["Si", 0.0217, 0.5147, 0.4596], ["Si", 0.2371, 0.725, 0.4654], ["Si", 0.503, 0.0175, 0.4598], ["Si", 0.7186, 0.2223, 0.4523], ["Si", 0.4659, 0.4678, 0.4566], ["Si", 0.7618, 0.7664, 0.4603], ["Si", 0.1194, 0.3775, 0.409], ["Si", 0.3692, 0.1216, 0.4103], ["Si", 0.1223, 0.8678, 0.4182], ["Si", 0.3687, 0.6206, 0.4133], ["Si", 0.6133, 0.3692, 0.4097], ["Si", 0.8691, 0.1173, 0.4109], ["Si", 0.6145, 0.8719, 0.4147], ["Si", 0.8736, 0.6232, 0.4154], ["Si", 0.9951, 0.2462, 0.3659], ["Si", 0.2433, 0.9935, 0.3677], ["Si", 0.9989, 0.7485, 0.3679], ["Si", 0.2475, 0.5006, 0.3648], ["Si", 0.4944, 0.2443, 0.3638], ["Si", 0.7436, 0.9927, 0.366], ["Si", 0.4962, 0.7456, 0.3673], ["Si", 0.7472, 0.4979, 0.3677], ["Si", 0.125, 0.125, 0.3196], ["Si", 0.375, 0.375, 0.3196], ["Si", 0.125, 0.625, 0.3196], ["Si", 0.375, 0.875, 0.3196], ["Si", 0.625, 0.125, 0.3196], ["Si", 0.875, 0.375, 0.3196], ["Si", 0.625, 0.625, 0.3196], ["Si", 0.875, 0.875, 0.3196], ["Si", 0.0, 0.0, 0.2739], ["Si", 0.25, 0.25, 0.2739], ["Si", 0.0, 0.5, 0.2739], ["Si", 0.25, 0.75, 0.2739], ["Si", 0.5, 0.0, 0.2739], ["Si", 0.75, 0.25, 0.2739], ["Si", 0.5, 0.5, 0.2739], ["Si", 0.75, 0.75, 0.2739], ["Si", 0.125, 0.375, 0.2283], ["Si", 0.375, 0.125, 0.2283], ["Si", 0.125, 0.875, 0.2283], ["Si", 0.375, 0.625, 0.2283], ["Si", 0.625, 0.375, 0.2283], ["Si", 0.875, 0.125, 0.2283], ["Si", 0.625, 0.875, 0.2283], ["Si", 0.875, 0.625, 0.2283], ["Si", 0.0, 0.25, 0.1826], ["Si", 0.25, 0.0, 0.1826], ["Si", 0.0, 0.75, 0.1826], ["Si", 0.25, 0.5, 0.1826], ["Si", 0.5, 0.25, 0.1826], ["Si", 0.75, 0.0, 0.1826], ["Si", 0.5, 0.75, 0.1826], ["Si", 0.75, 0.5, 0.1826], ["Si", 0.125, 0.125, 0.137], ["Si", 0.375, 0.375, 0.137], ["Si", 0.125, 0.625, 0.137], ["Si", 0.375, 0.875, 0.137], ["Si", 0.625, 0.125, 0.137], ["Si", 0.875, 0.375, 0.137], ["Si", 0.625, 0.625, 0.137], ["Si", 0.875, 0.875, 0.137], ["Si", 0.0062, 0.9946, 0.0944], ["Si", 0.2531, 0.2497, 0.0907], ["Si", 0.0024, 0.4997, 0.0916], ["Si", 0.2605, 0.7444, 0.0889], ["Si", 0.5018, 0.9984, 0.0893], ["Si", 0.7477, 0.2538, 0.0902], ["Si", 0.5077, 0.4986, 0.0882], ["Si", 0.7465, 0.7529, 0.0913], ["Si", 0.1346, 0.3852, 0.0454], ["Si", 0.381, 0.1263, 0.0437], ["Si", 0.1318, 0.8744, 0.0476], ["Si", 0.3995, 0.6327, 0.0395], ["Si", 0.6315, 0.3747, 0.038], ["Si", 0.8834, 0.1246, 0.0525], ["Si", 0.6285, 0.8777, 0.0416], ["Si", 0.8755, 0.626, 0.0487], ["Si", 0.0272, 0.2287, 0.0089], ["Si", 0.2324, 0.0187, 0.0016], ["Si", 0.9777, 0.7756, 0.0066], ["Si", 0.2837, 0.4888, 0.9998], ["Si", 0.4777, 0.2681, 0.9937], ["Si", 0.7805, 0.9915, 0.0039], ["Si", 0.5527, 0.7363, 0.986], ["Si", 0.7526, 0.5226, 0.9962], ["N", 0.8262, 0.7896, 0.7125], ["O", 0.2928, 0.3079, 0.8181], ["O", 0.0173, 0.7217, 0.9577], ["Hf", 0.7625, 0.2813, 0.7084], ["Hf", 0.1164, 0.3161, 0.7196], ["Al", 0.2229, 0.2203, 0.6372], ["Hf", 0.4333, 0.8805, 0.7494], ["O", 0.4748, 0.5403, 0.5929], ["O", 0.4461, 0.1148, 0.801], ["O", 0.5431, 0.5365, 0.4973], ["Hf", 0.9601, 0.3824, 0.9067], ["Al", 0.8869, 0.1256, 0.9289], ["N", 0.7194, 0.7171, 0.6043], ["Al", 0.2232, 0.6242, 0.7259], ["N", 0.3533, 0.377, 0.477], ["O", 0.1891, 0.794, 0.8831], ["O", 0.7028, 0.9654, 0.6512], ["Hf", 0.4774, 0.2106, 0.6882], ["Al", 0.1572, 0.0099, 0.7106], ["N", 0.7123, 0.4616, 0.5781], ["N", 0.6473, 0.2492, 0.6514], ["O", 0.358, 0.1324, 0.6401], ["N", 0.4345, 0.8679, 0.6046], ["N", 0.6068, 0.8926, 0.7778], ["N", 0.0086, 0.9588, 0.7357], ["Hf", 0.121, 0.8165, 0.6169], ["O", 0.846, 0.1334, 0.6791], ["O", 0.9557, 0.4926, 0.6004], ["O", 0.6723, 0.5097, 0.8709], ["O", 0.3743, 0.3759, 0.9846], ["O", 0.8677, 0.8663, 0.4814], ["O", 0.9645, 0.5792, 0.8836], ["Hf", 0.8049, 0.5561, 0.6285], ["N", 0.6263, 0.112, 0.4734], ["Al", 0.2859, 0.3171, 0.5334], ["Al", 0.3572, 0.8902, 0.5479], ["O", 0.1332, 0.1306, 0.9953], ["O", 0.7226, 0.7256, 0.5137], ["O", 0.0051, 0.0307, 0.509], ["Hf", 0.4868, 0.5796, 0.7355], ["N", 0.6666, 0.6338, 0.9674], ["O", 0.9122, 0.5985, 0.7714], ["Hf", 0.8299, 0.8281, 0.5621], ["Hf", 0.585, 0.8264, 0.6425], ["O", 0.0061, 0.03, 0.9138], ["Al", 0.6769, 0.7774, 0.7408], ["N", 0.9775, 0.4611, 0.511], ["O", 0.1501, 0.489, 0.7533], ["O", 0.6435, 0.1957, 0.5665], ["Hf", 0.5368, 0.837, 0.8759], ["Hf", 0.0513, 0.0724, 0.5695], ["Al", 0.3641, 0.9717, 0.6457], ["O", 0.3421, 0.2414, 0.7351], ["O", 0.4191, 0.2823, 0.5614], ["O", 0.1047, 0.7132, 0.7996], ["O", 0.3003, 0.1109, 0.8731], ["O", 0.0977, 0.1901, 0.7696], ["N", 0.6048, 0.258, 0.8348], ["O", 0.4221, 0.3932, 0.8849], ["O", 0.9036, 0.1975, 0.5818], ["Hf", 0.2586, 0.1246, 0.8024], ["Hf", 0.8595, 0.358, 0.5471], ["O", 0.9525, 0.389, 0.8348], ["O", 0.5117, 0.2062, 0.9456], ["Hf", 0.1233, 0.646, 0.9138], ["O", 0.8755, 0.8781, 0.9933], ["O", 0.7597, 0.3833, 0.7685], ["O", 0.1363, 0.1507, 0.6812], ["Hf", 0.6069, 0.6043, 0.5522], ["O", 0.1017, 0.7076, 0.6996], ["Hf", 0.6357, 0.0663, 0.7994], ["O", 0.8416, 0.4806, 0.9516], ["Hf", 0.0819, 0.5645, 0.5552], ["Hf", 0.7898, 0.2851, 0.8255], ["Al", 0.7826, 0.53, 0.747], ["O", 0.1947, 0.9317, 0.5723], ["O", 0.9579, 0.254, 0.9605], ["O", 0.4506, 0.6619, 0.8629], ["O", 0.1281, 0.6204, 0.4837], ["O", 0.505, 0.8101, 0.9411], ["O", 0.5278, 0.3974, 0.7238], ["Hf", 0.0494, 0.5316, 0.81], ["Hf", 0.7516, 0.121, 0.6153], ["O", 0.2235, 0.4465, 0.5643], ["Hf", 0.2958, 0.7184, 0.8271], ["O", 0.2581, 0.9668, 0.9518], ["O", 0.4245, 0.3559, 0.6465], ["O", 0.661, 0.624, 0.7622], ["O", 0.945, 0.3369, 0.712], ["Hf", 0.4737, 0.3098, 0.7821], ["O", 0.7054, 0.7732, 0.8775], ["N", 0.5403, 0.7485, 0.7019], ["O", 0.1895, 0.3717, 0.6571], ["O", 0.6111, 0.1815, 0.741], ["O", 0.7844, 0.2932, 0.4944], ["O", 0.1367, 0.365, 0.9013], ["O", 0.3, 0.7708, 0.5121], ["O", 0.7264, 0.9811, 0.5612], ["Hf", 0.3104, 0.4973, 0.6264], ["O", 0.3868, 0.8745, 0.8286], ["O", 0.7628, 0.063, 0.9567], ["O", 0.1676, 0.2011, 0.5837], ["N", 0.4649, 0.9823, 0.515], ["O", 0.9951, 0.7342, 0.5666], ["O", 0.5773, 0.021, 0.8687], ["O", 0.3351, 0.5663, 0.6887], ["Al", 0.9891, 0.0704, 0.7858], ["O", 0.4661, 0.9902, 0.6924], ["Hf", 0.1662, 0.9837, 0.8932], ["Hf", 0.5522, 0.3421, 0.5969], ["Al", 0.5135, 0.5087, 0.8576], ["O", 0.1975, 0.2174, 0.4984], ["O", 0.2299, 0.5593, 0.9555], ["Al", 0.2671, 0.3947, 0.868], ["Hf", 0.9906, 0.7672, 0.7463], ["O", 0.8468, 0.2413, 0.8896], ["O", 0.766, 0.4873, 0.6884], ["O", 0.2709, 0.9897, 0.752], ["O", 0.1923, 0.6472, 0.6093], ["O", 0.106, 0.0228, 0.827], ["N", 0.9586, 0.9368, 0.6163], ["O", 0.2167, 0.917, 0.6649], ["Al", 0.6056, 0.0677, 0.5319], ["Hf", 0.4812, 0.1801, 0.8808], ["N", 0.8278, 0.1188, 0.7978], ["Hf", 0.7667, 0.6239, 0.9056], ["Hf", 0.8772, 0.9518, 0.6809], ["O", 0.2094, 0.5492, 0.8527], ["N", 0.3437, 0.702, 0.7607], ["O", 0.47, 0.4913, 0.7999]]}, "structure_after_r2scan": {"lattice_angstrom": [[10.88, 0.0, 0.0], [0.0, 10.88, 0.0], [0.0, 0.0, 29.788]], "sites_fractional": [["Si", 0.9646, 0.9777, 0.456], ["Si", 0.2559, 0.2703, 0.4522], ["Si", 0.0226, 0.5192, 0.459], ["Si", 0.2344, 0.7332, 0.4632], ["Si", 0.5108, 0.0244, 0.4592], ["Si", 0.7232, 0.2308, 0.4497], ["Si", 0.4612, 0.4715, 0.4582], ["Si", 0.7618, 0.7706, 0.4597], ["Si", 0.1167, 0.378, 0.4093], ["Si", 0.3684, 0.1233, 0.4117], ["Si", 0.1201, 0.871, 0.4159], ["Si", 0.3687, 0.6245, 0.4138], ["Si", 0.61, 0.3753, 0.4105], ["Si", 0.8684, 0.1214, 0.4085], ["Si", 0.6147, 0.8743, 0.4144], ["Si", 0.8721, 0.625, 0.4154], ["Si", 0.9963, 0.2474, 0.3646], ["Si", 0.245, 0.9957, 0.3669], ["Si", 0.9979, 0.7479, 0.3669], ["Si", 0.2484, 0.5009, 0.3651], ["Si", 0.4943, 0.2461, 0.3643], ["Si", 0.7435, 0.9932, 0.365], ["Si", 0.4967, 0.7466, 0.3669], ["Si", 0.7463, 0.4988, 0.3674], ["Si", 0.125, 0.125, 0.3196], ["Si", 0.375, 0.375, 0.3196], ["Si", 0.125, 0.625, 0.3196], ["Si", 0.375, 0.875, 0.3196], ["Si", 0.625, 0.125, 0.3196], ["Si", 0.875, 0.375, 0.3196], ["Si", 0.625, 0.625, 0.3196], ["Si", 0.875, 0.875, 0.3196], ["Si", 0.0, 0.0, 0.2739], ["Si", 0.25, 0.25, 0.2739], ["Si", 0.0, 0.5, 0.2739], ["Si", 0.25, 0.75, 0.2739], ["Si", 0.5, 0.0, 0.2739], ["Si", 0.75, 0.25, 0.2739], ["Si", 0.5, 0.5, 0.2739], ["Si", 0.75, 0.75, 0.2739], ["Si", 0.125, 0.375, 0.2283], ["Si", 0.375, 0.125, 0.2283], ["Si", 0.125, 0.875, 0.2283], ["Si", 0.375, 0.625, 0.2283], ["Si", 0.625, 0.375, 0.2283], ["Si", 0.875, 0.125, 0.2283], ["Si", 0.625, 0.875, 0.2283], ["Si", 0.875, 0.625, 0.2283], ["Si", 0.0, 0.25, 0.1826], ["Si", 0.25, 0.0, 0.1826], ["Si", 0.0, 0.75, 0.1826], ["Si", 0.25, 0.5, 0.1826], ["Si", 0.5, 0.25, 0.1826], ["Si", 0.75, 0.0, 0.1826], ["Si", 0.5, 0.75, 0.1826], ["Si", 0.75, 0.5, 0.1826], ["Si", 0.125, 0.125, 0.137], ["Si", 0.375, 0.375, 0.137], ["Si", 0.125, 0.625, 0.137], ["Si", 0.375, 0.875, 0.137], ["Si", 0.625, 0.125, 0.137], ["Si", 0.875, 0.375, 0.137], ["Si", 0.625, 0.625, 0.137], ["Si", 0.875, 0.875, 0.137], ["Si", 0.0056, 0.9955, 0.0942], ["Si", 0.2525, 0.2494, 0.0907], ["Si", 0.002, 0.4998, 0.0919], ["Si", 0.2604, 0.7445, 0.0887], ["Si", 0.5019, 0.9981, 0.0893], ["Si", 0.7477, 0.2536, 0.0902], ["Si", 0.5067, 0.4992, 0.0878], ["Si", 0.7467, 0.7528, 0.0911], ["Si", 0.1327, 0.385, 0.0454], ["Si", 0.3807, 0.126, 0.0436], ["Si", 0.1325, 0.8755, 0.0473], ["Si", 0.3977, 0.6326, 0.0382], ["Si", 0.6317, 0.3752, 0.0377], ["Si", 0.8823, 0.1252, 0.0519], ["Si", 0.6287, 0.8781, 0.041], ["Si", 0.8759, 0.6255, 0.0485], ["Si", 0.0268, 0.2288, 0.0086], ["Si", 0.2317, 0.0207, 0.0012], ["Si", 0.978, 0.7763, 0.0074], ["Si", 0.2816, 0.4856, 0.9996], ["Si", 0.4774, 0.2687, 0.9946], ["Si", 0.7822, 0.9907, 0.0032], ["Si", 0.5525, 0.7361, 0.9861], ["Si", 0.7524, 0.5236, 0.996], ["N", 0.8261, 0.7929, 0.713], ["O", 0.3027, 0.3038, 0.8153], ["O", 0.0221, 0.7222, 0.9589], ["Hf", 0.762, 0.2841, 0.7063], ["Hf", 0.1152, 0.3234, 0.7169], ["Al", 0.2534, 0.2477, 0.6378], ["Hf", 0.4321, 0.8819, 0.7502], ["O", 0.48, 0.5451, 0.5978], ["O", 0.4497, 0.1041, 0.7935], ["O", 0.5331, 0.5388, 0.5007], ["Hf", 0.961, 0.3807, 0.906], ["Al", 0.8877, 0.1259, 0.9281], ["N", 0.7186, 0.7277, 0.6034], ["Al", 0.2248, 0.6236, 0.7278], ["N", 0.3457, 0.3792, 0.4771], ["O", 0.189, 0.7969, 0.8838], ["O", 0.7003, 0.9763, 0.6488], ["Hf", 0.4836, 0.1996, 0.6852], ["Al", 0.1569, 0.0207, 0.7063], ["N", 0.7142, 0.4737, 0.5773], ["N", 0.6489, 0.2519, 0.6489], ["O", 0.3668, 0.127, 0.6366], ["N", 0.4324, 0.8646, 0.6025], ["N", 0.607, 0.8891, 0.7787], ["N", 0.0097, 0.9664, 0.7325], ["Hf", 0.1165, 0.8416, 0.6068], ["O", 0.852, 0.1405, 0.6753], ["O", 0.9572, 0.5131, 0.5991], ["O", 0.6712, 0.5085, 0.8709], ["O", 0.3725, 0.3738, 0.9835], ["O", 0.8649, 0.8746, 0.4788], ["O", 0.9661, 0.5796, 0.8841], ["Hf", 0.8059, 0.5681, 0.6277], ["N", 0.6313, 0.1218, 0.4718], ["Al", 0.295, 0.3295, 0.5365], ["Al", 0.3633, 0.9007, 0.5451], ["O", 0.1328, 0.1321, 0.994], ["O", 0.722, 0.7283, 0.5124], ["O", 0.0087, 0.0383, 0.5031], ["Hf", 0.4897, 0.5799, 0.7357], ["N", 0.6666, 0.6346, 0.9673], ["O", 0.9149, 0.6, 0.77], ["Hf", 0.8342, 0.8396, 0.5618], ["Hf", 0.5826, 0.8348, 0.6431], ["O", 0.009, 0.0334, 0.912], ["Al", 0.6776, 0.7764, 0.7408], ["N", 0.9825, 0.4664, 0.5111], ["O", 0.1531, 0.4885, 0.7549], ["O", 0.6663, 0.2145, 0.5643], ["Hf", 0.537, 0.837, 0.8761], ["Hf", 0.0947, 0.1245, 0.5509], ["Al", 0.36, 0.9691, 0.6432], ["O", 0.3513, 0.2399, 0.7309], ["O", 0.4417, 0.2881, 0.554], ["O", 0.1024, 0.7163, 0.8017], ["O", 0.3059, 0.1114, 0.8708], ["O", 0.1039, 0.192, 0.7665], ["N", 0.6027, 0.2538, 0.8325], ["O", 0.4222, 0.392, 0.8836], ["O", 0.9275, 0.2079, 0.5756], ["Hf", 0.2633, 0.1215, 0.7997], ["Hf", 0.8578, 0.3662, 0.545], ["O", 0.9465, 0.3939, 0.834], ["O", 0.5132, 0.2075, 0.946], ["Hf", 0.1231, 0.6476, 0.9142], ["O", 0.8765, 0.8773, 0.992], ["O", 0.7569, 0.3839, 0.7671], ["O", 0.1523, 0.166, 0.6776], ["Hf", 0.6055, 0.6151, 0.5531], ["O", 0.1037, 0.7074, 0.7041], ["Hf", 0.636, 0.0631, 0.7994], ["O", 0.8408, 0.4811, 0.9513], ["Hf", 0.0853, 0.5788, 0.5537], ["Hf", 0.7886, 0.2858, 0.8243], ["Al", 0.7858, 0.5303, 0.7456], ["O", 0.2012, 0.9666, 0.5664], ["O", 0.9576, 0.2543, 0.9598], ["O", 0.4517, 0.6624, 0.8617], ["O", 0.1289, 0.6255, 0.4809], ["O", 0.5043, 0.8094, 0.9407], ["O", 0.5292, 0.4003, 0.72], ["Hf", 0.0476, 0.5345, 0.8103], ["Hf", 0.7692, 0.127, 0.6119], ["O", 0.2373, 0.4712, 0.5619], ["Hf", 0.2945, 0.7205, 0.8279], ["O", 0.2592, 0.9722, 0.9508], ["O", 0.4034, 0.3459, 0.6409], ["O", 0.6639, 0.6233, 0.7613], ["O", 0.9439, 0.3414, 0.7116], ["Hf", 0.4792, 0.3078, 0.7784], ["O", 0.7043, 0.7718, 0.8773], ["N", 0.5414, 0.7502, 0.7021], ["O", 0.1849, 0.3941, 0.6572], ["O", 0.6155, 0.18, 0.7381], ["O", 0.7926, 0.3052, 0.4903], ["O", 0.1351, 0.3541, 0.8963], ["O", 0.2938, 0.7845, 0.5101], ["O", 0.7324, 0.9941, 0.5594], ["Hf", 0.3062, 0.5183, 0.6265], ["O", 0.3836, 0.8774, 0.8283], ["O", 0.7641, 0.0608, 0.9556], ["O", 0.2048, 0.2426, 0.582], ["N", 0.4741, 0.9924, 0.5147], ["O", 0.0039, 0.7523, 0.5566], ["O", 0.5745, 0.0215, 0.8677], ["O", 0.3382, 0.5716, 0.6897], ["Al", 0.9926, 0.0756, 0.7836], ["O", 0.4668, 0.9836, 0.6896], ["Hf", 0.1691, 0.9866, 0.892], ["Hf", 0.5549, 0.351, 0.5965], ["Al", 0.5132, 0.5086, 0.8568], ["O", 0.1929, 0.2179, 0.5012], ["O", 0.224, 0.5496, 0.9543], ["Al", 0.268, 0.3912, 0.8654], ["Hf", 0.9934, 0.7735, 0.7477], ["O", 0.8471, 0.2403, 0.8882], ["O", 0.7681, 0.4914, 0.6868], ["O", 0.269, 0.989, 0.7479], ["O", 0.1861, 0.6659, 0.6091], ["O", 0.1089, 0.0252, 0.8249], ["N", 0.9451, 0.9231, 0.6169], ["O", 0.2084, 0.9252, 0.6598], ["Al", 0.6127, 0.0856, 0.5308], ["Hf", 0.4817, 0.1838, 0.8818], ["N", 0.8289, 0.1217, 0.7955], ["Hf", 0.7662, 0.6227, 0.9057], ["Hf", 0.8733, 0.953, 0.6806], ["O", 0.2113, 0.5474, 0.8521], ["N", 0.345, 0.7036, 0.7619], ["O", 0.4757, 0.4881, 0.7987]]}, "definitions": "The barrier for holes is the channel's valence edge less the insulator's, and that for electrons is the insulator's conduction edge less the channel's. By our own rule, the glass's valence edge passes over one filled level for every 20 anions, which in oxides usually puts it 0.2 to 0.7 eV under the highest, and with nitrogen can put it further. Its conduction edge passes over up to as many empty levels that are spread over fewer than ten atoms.", "run_times": ["r²SCAN and HSE06 on the channel's crystal in our DFT code (8 atoms): 26 s on 16 vCPUs (Intel Xeon).", "melt, quench and vibrations of the glass with PET-MAD, 6 runs (107 atoms): 1,385 to 3,462 s each on 4 vCPUs (AMD EPYC, Intel Xeon).", "r²SCAN relaxation of the glass in our DFT code, 6 runs (107 atoms): 176 to 462 s each on 16 vCPUs (AMD EPYC, Intel Xeon).", "levels of the glass in our DFT code, once with HSE06 and twice with dielectric-dependent PBE0, 6 runs (107 atoms): 370 to 725 s each on 16 vCPUs (AMD EPYC, Intel Xeon).", "melt and quench of the insulator on the channel with PET-MAD, 10 runs (218 atoms): 1,037 to 1,689 s each on 16 vCPUs (AMD EPYC).", "r²SCAN relaxation of the stack in our DFT code, 10 runs (218 atoms): 164 to 442 s each on 16 vCPUs (Intel Xeon)."]}